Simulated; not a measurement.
{"formula": "BaLaScO4", "space_group": "I4mm", "property": "Raman spectrum", "method": {"name": "harmonic modes at Γ, from force constants, Born charges and Raman tensors by perturbation theory in r²SCAN, with Placzek's formula for a powder's areas at 532 nm and 300 K, off resonance", "program": "The DFT code, with our own scripts for the modes, their symmetries and their areas", "known_error": "In our tests on 40 insulators, half of 110 measured Raman lines were met within 1.4%, and nine in ten within 7%; none of those crystals had an imaginary mode at Γ."}, "notes": ["Strongest means of largest area. Widths aren't calculated, and a narrow line may stand taller.", "A mode whose frequency is imaginary or zero has no Raman strength.", "Only a few kinds of bond are examined in naming a mode's motion, so it may also stretch others.", "A negative frequency is an imaginary one.", "Stability away from Γ wasn't calculated.", "The remaining notes are on the crystal's structure and ground state.", "The gap in r²SCAN is typically 20 to 30% too narrow, by our tests."], "caution": "Some of these results are doubtful; see the notes after them.", "structure": {"cell": {"a": 4.08, "c": 12.904}, "sites": [["Ba", "2a", 0, 0, 0], ["La", "2a", 0, 0, 0.2857], ["Sc", "2a", 0, 0, 0.6454], ["O", "2a", 0, 0, 0.4697], ["O", "2a", 0, 0, 0.8097], ["O", "4b", 0, 0.5, 0.1585]], "relaxed_in": "r²SCAN", "starting_structure": "a calculated one from the Alexandria database"}, "values": {"lines_allowed_by_symmetry": 12, "strongest_line_cm-1": null, "strongest_line_percent_of_area": null, "strongest_line_efficiency_1e-9_per_cm_per_sr": null, "total_efficiency_1e-9_per_cm_per_sr": null, "lines": [{"frequency_cm-1": -67, "symmetry": "E", "area_percent_of_strongest": null, "kinetic_energy_and_motion": "O 56%, La 38%"}, {"frequency_cm-1": 109, "symmetry": "E", "area_percent_of_strongest": null, "kinetic_energy_and_motion": "Ba 59%, O 24%"}, {"frequency_cm-1": 183, "symmetry": "A1", "area_percent_of_strongest": null, "kinetic_energy_and_motion": "Ba 61%, O 20%"}, {"frequency_cm-1": 204, "symmetry": "A1", "area_percent_of_strongest": null, "kinetic_energy_and_motion": "La 49%, O 45%"}, {"frequency_cm-1": 208, "symmetry": "E", "area_percent_of_strongest": null, "kinetic_energy_and_motion": "O 77%, Sc 16%"}, {"frequency_cm-1": 229, "symmetry": "E", "area_percent_of_strongest": null, "kinetic_energy_and_motion": "O 92%"}, {"frequency_cm-1": 240, "symmetry": "A1", "area_percent_of_strongest": null, "kinetic_energy_and_motion": "Sc 67%, O 29%; stretches Sc–O"}, {"frequency_cm-1": 244, "symmetry": "B1", "area_percent_of_strongest": null, "kinetic_energy_and_motion": "O 100%"}, {"frequency_cm-1": 304, "symmetry": "E", "area_percent_of_strongest": null, "kinetic_energy_and_motion": "Sc 55%, O 44%"}, {"frequency_cm-1": 448, "symmetry": "A1", "area_percent_of_strongest": null, "kinetic_energy_and_motion": "O 90%"}, {"frequency_cm-1": 519, "symmetry": "A1", "area_percent_of_strongest": null, "kinetic_energy_and_motion": "O 99%; stretches Sc–O"}, {"frequency_cm-1": 571, "symmetry": "E", "area_percent_of_strongest": null, "kinetic_energy_and_motion": "O 90%; stretches Sc–O"}], "optical_modes_by_where_symmetry_allows_them": {"Raman": "B1", "Raman and infrared": "5A1 + 6E"}, "mean_electronic_permittivity": 4.46}, "ground_state": {"method": "r²SCAN", "program": "dft", "energy_above_hull_meV_per_atom": 47, "magnetic_order": "none"}, "notes_on_the_results": {"notes": ["By the unsettled areas, the line of largest area above 50 cm⁻¹, at 229 cm⁻¹ and of symmetry E, has an efficiency of 34.3 × 10⁻⁹ per cm and steradian, and 26% of the area of all the transverse lines above 50 cm⁻¹. Together, they have 131 × 10⁻⁹ per cm and steradian.", "No strongest line or area counts as a value, since the structure is unstable as calculated.", "For the three strongest lines by the unsettled areas, the sites with at least 15% of the kinetic energy are: O1 (74%) and O2 (17%) in the E line at 229 cm⁻¹; O3 (100%) in the B1 line at 244 cm⁻¹; Sc (67%) and O1 (25%) in the A1 line at 240 cm⁻¹. An element's sites are numbered in the structure's order.", "An imaginary frequency means that in r²SCAN the crystal would distort along that vibration. Moving the atoms along the vibration at 67i cm⁻¹ would lower the space group to Cm, or further, depending on how its components are combined.", "Polar modes are given at their transverse frequencies, with only the Raman area that is scattered within about 15 cm⁻¹ of those. Their longitudinal and oblique waves scatter at other frequencies, up to 670 cm⁻¹, and are left out of the lines, the total and the shares."]}, "run_times": {"this_property": ["r²SCAN DFPT Γ-point phonons, permittivity and Born charges with their ground state (7 atoms, 100 k-points, further k-points of its own for the field's response): 51 s on 4 vCPUs (Intel Xeon).", "r²SCAN DFPT Raman tensors and χ⁽²⁾ with their ground state (7 atoms, 4×4×4 k-mesh, 6×6×6 k-mesh for the density and further k-points of its own for the field's response): 47 s on 16 vCPUs (Intel Xeon).", "Together these used 16 vCPU-minutes."]}}